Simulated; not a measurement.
{"formula": "Ca3La2N4", "space_group": "C2/m", "property": "Bader charges", "method": {"name": "r²SCAN, with Bader's analysis of the density", "program": "our DFT code", "known_error": "In our tests on over 100 crystals, our DFT code's and VASP's mean charges of an element differed by 0.01 e in the median, and by about 0.3 e at most, in perchlorates, where our DFT code's match a calculation with all the electrons."}, "notes": ["Sites are numbered by element in the order of the structure's list, and are given only where an element's atoms differ by 0.05 e or more.", "A Bader charge is not an oxidation state: in a salt it's usually smaller, and in an alloy it also counts how the atoms share the space.", "Our own script averages the atoms' charges, and gives any maximum of the density on a bond between two like atoms of a non-metal or metalloid to those atoms."], "caution": "The crystal's structure or ground state is in some doubt; see the notes after the results.", "structure": {"cell": {"a": 11.854, "b": 3.583, "c": 9.079, "beta": 118.04}, "sites": [["Ca", "2a", 0, 0, 0], ["Ca", "4i", 0.2163, 0, 0.8376], ["La", "4i", 0.3997, 0, 0.6337], ["N", "4i", 0.1974, 0, 0.3037], ["N", "4i", 0.4057, 0, 0.1163]], "relaxed_in": "r²SCAN", "starting_structure": "a calculated one from the Alexandria database"}, "values": {"mean_charges_e": {"Ca": 1.43, "La": 1.56, "N": -1.85}, "charges_of_unlike_sites_e": {"N1": -1.77, "N2": -1.93}, "mean_basin_volumes_Å3": {"Ca": 13.4, "La": 26.0, "N": 19.5}}, "ground_state": {"method": "r²SCAN", "program": "our DFT code", "energy_above_hull_meV_per_atom": 78, "magnetic_order": "none"}, "notes_on_the_results": {"notes": ["The remaining notes are on the crystal's structure and ground state.", "In r²SCAN, a gap as narrow as this crystal's is often half the real one, or less."]}, "run_times": {"this_property": ["Our DFT code, r²SCAN single point with Bader charges (9 atoms, 525 k-points): 7 s on 16 vCPUs (AMD EPYC)."]}}